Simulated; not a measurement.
{"formula": "Ge4Se3S", "space_group": "P-1", "property": "a dopant's or impurity's charge states, levels and formation energy", "of": {"defect": "interstitial Li"}, "series": ["Guests between the atoms in Ge4Se3S (P-1)", "Li between the atoms in different crystals"], "results": {"r²SCAN+rVV10": {"method": {"name": "r²SCAN+rVV10 supercell at one k-point, searched from several starting structures in PBEsol, with more supplied afterwards, corrected for its size, and set against HSE06's band edges, with the energies of the states that are stable or nearly so from a larger supercell of 144 atoms at four k-points", "program": "VASP 6.6.1 for the supercells and the alignment of the band edges, and our DFT code for the host's permittivities, gap in HSE06 and competing phases, with our own scripts for the search, the relaxations and the size correction", "known_error": "As it's run here, against 10 measured levels of interstitials (all in Si or Ge), this method was 0.08 eV off on average, or 7% of the gap (18% at worst), where guessing mid-gap is 27% off. Any that it didn't find in the gap (2) count as at its edge. That passed our mark. The tests of the method as it's run here weren't blind: the calculation, and our rules for which values count, were refined after results on those cases had been seen, though nothing was fitted to them. Formation energies were checked only for 8 interstitial 3d metals in Si, and were 0.43 eV (16%) from measured ones on average, and mostly too low.", "formation_energies": "They are VASP's, all lowered by 0.01 eV, which is our DFT code's difference from it on single points at a charge of +1, each with its own elements. That is because VASP's PAW files here are lighter."}, "values": {"host_band_gap_in_HSE06_eV": 1.46, "stable_charges": [1], "further_charges_may_be_stable": true, "transition_levels": [], "formation_energy_with_fermi_level_at_valence_band_top_eV": {"+1": 0.66}, "formation_energy_with_fermi_level_in_mid_gap_eV": 1.39, "growth_for_these_energies": {"favours_the_defect": "most", "chemical_potentials_from_elements_at_0_K_eV": {"Li": -2.18}, "in_equilibrium_with": ["the phases into which the crystal would decompose, in its place", "elemental Ge", "solid GeS₂ from the Materials Project", "solid Li₂GeS₃ (structure by analogy)"]}}, "bader_charges": {"method": "Bader's partition of r²SCAN+rVV10's density in our DFT code, on VASP's structures and spins, in units of e. They are usually much smaller than formal charges.", "by_the_cell's_charge": {"+1": {"guest": 0.87, "nearest_neighbours": [{"element": "Ge", "count": 2, "mean_charge": 0.66, "in_the_perfect_crystal": 0.74}, {"element": "Se", "count": 1, "mean_charge": -0.78, "in_the_perfect_crystal": -0.68}, {"element": "S", "count": 2, "mean_charge": -0.96, "in_the_perfect_crystal": -0.86}]}, "−1": {"guest": 0.87, "nearest_neighbours": [{"element": "Ge", "count": 1, "mean_charge": 0.34, "in_the_perfect_crystal": 0.74}, {"element": "Se", "count": 2, "mean_charge": -0.83, "in_the_perfect_crystal": -0.68}, {"element": "S", "count": 1, "mean_charge": -1.0, "in_the_perfect_crystal": -0.86}]}}}, "second_code": {"method": "Our DFT code repeated the stable states in r²SCAN+rVV10 as single points on VASP's structures and spins, with its own PAW files and its own energies of the elements. It then searched each for a lower electronic state, with the spin free and the atoms held. The structures, the band edges, any change in a larger supercell and any hydrogen-like estimate are taken from the first calculation, so those aren't checked.", "formation_energy_from_the_elements_in_mid_gap": {"VASP_eV": -0.78, "dft_eV": -0.79, "difference_as_percent": -1.5}, "search_by_charge": {"+1": "It found no state more than 0.05 eV lower.", "−1": "It found no state more than 0.05 eV lower."}}}, "HSE06": {"method": {"name": "HSE06 supercell at one k-point, with the atoms relaxed from where r²SCAN+rVV10 left them after a search in PBEsol, and from the structures that were supplied afterwards, and corrected for its size, with r²SCAN+rVV10's changes of energy in a larger supercell of 144 atoms at four k-points", "program": "Our DFT code, after the semilocal runs in VASP 6.6.1, with our own scripts for the search, the relaxations and the size correction", "known_error": "As it's run here, against 9 measured levels of interstitials (all in Si or Ge), this method was 0.13 eV off on average, or 12% of the gap (28% at worst), where guessing mid-gap is 26% off. Any that it didn't find in the gap (2) count as at its edge. That missed our pass mark, since it lacked over a fifth of the levels. It gave no value for 1 more. The tests of the method as it's run here weren't blind: the calculation, and our rules for which values count, were refined after results on those cases had been seen, though nothing was fitted to them."}, "values": {"host_band_gap_eV": 1.47, "stable_charges": [1], "further_charges_may_be_stable": true, "transition_levels": []}}, "DD-RSH-CAM": {"method": {"name": "DD-RSH-CAM supercell at one k-point, with the atoms relaxed from where r²SCAN+rVV10 left them after a search in PBEsol, and from the structures that were supplied afterwards, and corrected for its size, with r²SCAN+rVV10's changes of energy in a larger supercell of 144 atoms at four k-points", "program": "Our DFT code, after the semilocal runs in VASP 6.6.1, with our own scripts for the search, the relaxations and the size correction", "known_error": "As it's run here, against 9 measured levels of interstitials (all in Si or Ge), this method was 0.23 eV off on average, or 20% of the gap (54% at worst), and mostly too high, where guessing mid-gap is 26% off. Any that it didn't find in the gap (2) count as at its edge. That missed our pass mark, since it lacked over a fifth of the levels. It gave no value for 1 more. The tests of the method as it's run here weren't blind: the calculation, and our rules for which values count, were refined after results on those cases had been seen, though nothing was fitted to them."}, "values": {"host_band_gap_eV": 1.41, "stable_charges": [1], "further_charges_may_be_stable": true, "transition_levels": []}}}, "agreement": "The functionals r²SCAN+rVV10, HSE06 and DD-RSH-CAM agree that this defect can turn positive (a donor level), and that it is stable at a charge of +1. A level counts here however deep it is, and needn't dope the crystal. Further charges may be stable in each. These results aren't independent: they share the structures that were supplied, the hybrids otherwise start from r²SCAN+rVV10's structures and spins, or from each other's, and try no other charge, and r²SCAN+rVV10 takes HSE06's band edges.", "formation_energy_from_the_elements_in_mid_gap": {"about": "The guest comes from its element at 0 K, and any atom that it replaces returns to its own, so no compound limits their chemical potentials. The Fermi level is in the middle of HSE06's gap, and each method has its own lowest charge there. The elements have r²SCAN's structures and magnetic orders in each method, but for weak moments and moves worth under 0.05 eV, and any change that r²SCAN found in a larger supercell is added in each. Unless it's noted otherwise, the r²SCAN and rev-vdW-DF2 values are VASP's, shifted by our DFT code's difference from it on single points in r²SCAN. The HSE06 value comes from the same code and supercells as its levels, with no dispersion forces. The rev-vdW-DF2 value comes from single points in VASP on r²SCAN's structures and spins, at each charge within 0.5 eV of the lowest in r²SCAN. HSE06's and rev-vdW-DF2's formation energies haven't been checked against measurements.", "r²SCAN+rVV10": {"program": "VASP, shifted towards our DFT code", "charge": 1, "energy_eV": -0.79}, "HSE06": {"program": "our DFT code", "charge": 1, "energy_eV": -0.79, "by_charge_with_fermi_level_at_valence_band_top_eV": {"+1": -1.52}}, "rev-vdW-DF2": {"program": "VASP, shifted towards our DFT code", "charge": 1, "energy_eV": -0.73}, "agreement": {"on_the_sign": "they agree", "spread_eV": 0.06, "spread_as_percent_of_the_mean_size": 8}}, "explaining_quantities": {"about": "These are for the first supercell, and the charges that came out stable, except those whose energy is only an estimate. Each functional relaxes from the last one's structure, and stops once it's predicted to gain under 8 meV more (16 in r²SCAN, after its first step), so distances may be a few hundredths of an Å off its own minimum, or still the last one's. One k-point can split bonds that should be equal, by as much as 6% for a soft centre in a narrow gap, and so a splitting of that size doesn't show a real distortion. A guest's move off its site may be false too. Orbitals are Kohn–Sham ones at the supercell's one k-point, which misses the band edges, and count from that functional's own valence-band top with no correction for the cell's charge, so they aren't transition levels. The nearest atoms needn't all be bonded.", "host_band_edges_on_r²SCAN+rVV10's_structure_with_the_mean_potentials_aligned": {"r²SCAN+rVV10": {"valence_band_top_eV": 0.0, "conduction_band_bottom_eV": 1.1}, "HSE06": {"valence_band_top_eV": -0.16, "conduction_band_bottom_eV": 1.3}}, "host_static_permittivity_in_r²SCAN_principal_values": [17.0, 17.6, 21.9], "r²SCAN+rVV10": {"moments_and_shares": "within VASP's atomic spheres", "by_charge": {"+1": {"nearest_atoms_Å": {"S": [2.34, 2.37], "Se": [2.49], "Ge": [2.55, 2.84, 2.86]}, "largest_move_of_a_host_atom_Å": 0.34, "the_cell's_moment_μB": 0, "highest_filled_orbital": {"eV": -0.18, "percent_on_the_guest": 0}, "lowest_empty_orbital": {"eV": 1.2, "percent_on_the_guest": 1}}, "-1": {"is_settled": false, "nearest_atoms_Å": {"S": [2.32], "Se": [2.39, 2.66], "Ge": [2.48]}, "largest_move_of_a_host_atom_Å": 1.89, "the_cell's_moment_μB": 0, "highest_filled_orbital": {"eV": -0.09, "percent_on_the_guest": 1}, "lowest_empty_orbital": {"eV": 1.18, "percent_on_the_guest": 0}}}}, "HSE06": {"moments_and_shares": "Hirshfeld's and Voronoi's, in our DFT code", "by_charge": {"+1": {"nearest_atoms_Å": {"S": [2.33, 2.36], "Se": [2.49], "Ge": [2.54, 2.83, 2.86]}, "largest_move_of_a_host_atom_Å": 0.34, "the_cell's_moment_μB": 0, "highest_filled_orbital": {"eV": -0.18, "percent_on_the_guest": 0}, "lowest_empty_orbital": {"eV": 1.57, "percent_on_the_guest": 1}}, "-1": {"is_settled": false, "nearest_atoms_Å": {"S": [2.32], "Se": [2.39, 2.66], "Ge": [2.49]}, "largest_move_of_a_host_atom_Å": 1.9, "the_cell's_moment_μB": 0, "highest_filled_orbital": {"eV": -0.09, "percent_on_the_guest": 2}, "lowest_empty_orbital": {"eV": 1.56, "percent_on_the_guest": 1}}}}, "DD-RSH-CAM": {"moments_and_shares": "Hirshfeld's and Voronoi's, in our DFT code", "by_charge": {"+1": {"nearest_atoms_Å": {"S": [2.33, 2.36], "Se": [2.49], "Ge": [2.55, 2.83, 2.86]}, "largest_move_of_a_host_atom_Å": 0.34, "the_cell's_moment_μB": 0, "highest_filled_orbital": {"eV": -0.16, "percent_on_the_guest": 0}, "lowest_empty_orbital": {"eV": 1.52, "percent_on_the_guest": 1}}, "-1": {"is_settled": false, "nearest_atoms_Å": {"S": [2.32], "Se": [2.39, 2.66], "Ge": [2.5]}, "largest_move_of_a_host_atom_Å": 1.88, "the_cell's_moment_μB": 0, "highest_filled_orbital": {"eV": -0.08, "percent_on_the_guest": 2}, "lowest_empty_orbital": {"eV": 1.53, "percent_on_the_guest": 1}}}}}, "structure": {"host": {"relaxed_in": "r²SCAN+rVV10", "relaxed_by": "our DFT code", "cell": {"a": 5.879, "b": 5.879, "c": 11.485, "alpha": 101.76, "beta": 102.22, "gamma": 100.71}, "sites": [["Ge", "2i", 0.1277, 0.246, 0.1248], ["Ge", "2i", 0.2418, 0.616, 0.6208], ["Ge", "2i", 0.2437, 0.8702, 0.3798], ["Ge", "2i", 0.3627, 0.2547, 0.8678], ["Se", "2i", 0.2075, 0.697, 0.1512], ["Se", "2i", 0.2975, 0.8064, 0.8498], ["Se", "2i", 0.3033, 0.2989, 0.3545], ["S", "2i", 0.1889, 0.2112, 0.6502]], "starting_structure": "an ordered model of a disordered alloy, made by putting other elements into a structure from the Materials Project or the Crystallography Open Database and relaxing it with the learned potential PET-OMat"}, "defect_in_r²SCAN+rVV10": {"supercell_vectors_Å": [[-11.759, 0.017, -0.021], [3.539, -2.952, -10.849], [-3.71, -11.548, 0.007]], "the_16_nearest_atoms_from_the_guest_by_charge_Å": {"+1": [["S", 0.43, -0.19, 2.29], ["S", -0.34, -1.95, -1.3], ["Se", 1.93, 0.98, -1.24], ["Ge", -1.68, 1.67, -0.93], ["Ge", -1.99, -0.62, 1.93], ["Ge", 2.12, -1.62, -1.04], ["Ge", 0.41, 2.24, 1.89], ["Se", -1.12, 1.07, -3.37], ["Ge", -0.96, -1.46, -3.64], ["Se", -1.84, -3.16, 2.08], ["Ge", 1.37, 1.43, -3.72], ["Ge", -3.98, -1.41, -0.83], ["Ge", 1.55, -3.64, 1.75], ["Se", -2.91, 2.58, 2.0], ["Se", 2.94, 2.57, 2.07], ["Ge", 4.01, -0.69, 1.75]], "-1, not settled": [["S", 2.29, 0.36, -0.19], ["Se", -0.89, 0.38, 2.18], ["Ge", -0.92, -0.51, -2.25], ["Se", -0.3, -2.62, -0.3], ["Ge", 2.55, 0.05, 2.14], ["Se", -1.26, 3.12, -0.22], ["Ge", 2.13, 2.68, -0.52], ["Ge", 0.16, -2.88, 2.21], ["S", -3.73, 0.29, -0.2], ["Ge", -0.89, 2.88, 2.33], ["Ge", 0.09, 2.23, -3.12], ["S", 0.96, -1.26, -3.55], ["Ge", -3.35, 0.01, 2.19], ["Se", 1.63, 3.21, 2.0], ["Se", 2.65, -2.52, 1.98], ["Ge", -2.74, -3.1, -0.45]]}}}, "notes": {"on all the methods": ["Charges from +1 to −1 were calculated, in a supercell of 64 atoms whose images lie 11.8 Å apart. There, at one mean-value k-point, away from Γ, VASP relaxed 62 defect structures with PBEsol, and then, with r²SCAN+rVV10, the best at each charge that the defect held. A relaxation stops, often at its first step in the second functional, once it is predicted to gain under 4 meV more in the first or 8 meV in the second (16 after its first step), and that gain is counted. One that runs out of steps may have up to 50 meV left. The size correction (after Kumagai and Oba) uses a static permittivity of 17 to 22 by axis. Of the structures in PBEsol, 24 began from random places, at a charge of +1. An earlier best structure at each such charge was also relaxed further in PBEsol, towards a tolerance of 0.2 meV. Where PBEsol left other forms near the best there, the lowest few were relaxed in r²SCAN+rVV10 too. That stage found no clearly lower state that is counted. After all that, one more structure was supplied, since other runs of ours suggested a lower state or a further stable charge. At −1 there was one that we had reached by relaxations, at this charge or others, from a starting structure with the guest in a host atom's place and that atom beside it. That one was relaxed in r²SCAN+rVV10 in the first supercell and, if it was sound there, in the larger one, which decides. At −1 it gave the only state that the defect holds by itself in r²SCAN+rVV10. Each form that we had reached so was also tried in PBEsol at any nearby charge where it seemed promising, and only the best were supplied.", "At a charge of −1 the defect has more electrons than its kind usually holds. The extra electrons may be trapped on the host's atoms beside it, and no run shows whether they would be lower if trapped far away.", "But for what was supplied, only its likeliest places and some random ones were calculated, so a lower one may have been missed.", "A guest that takes a host atom's site, and leaves that atom between the others, can count as this defect too, but the search often misses such forms. The values aren't compared with those of the two as separate defects, which may cost less.", "At a charge of −1 it has in effect taken one Ge's site in the first supercell, so the atom without a site is the host's.", "Only the nearest neighbours are listed, so longer bonds may be left out.", "Every value leaves out spin–orbit coupling, which in r²SCAN+rVV10 hardly changes the host's gap.", "The host was relaxed with its symmetry kept. On a coarser k-mesh that both codes took, VASP's gap with the supercell's PAW files differs from our DFT code's in HSE06 by −0.006 eV (−0.4%), and in DD-RSH-CAM by +0.026 eV (+1.8%).", "DD-RSH-CAM's share of exact exchange comes from the electronic permittivity in r²SCAN, and wasn't made self-consistent. Fitted to the screening in the random-phase approximation on r²SCAN's bands, its inverse range is 1.24 Å⁻¹.", "The search can still miss a lower structure. In 91 settled defects of a random sample, twelve further random starting structures at each charge that they held lowered the least energy at some Fermi level by over 0.1 eV in 11, in r²SCAN's first supercell. The median of those falls was 0.4 eV (17% of the gap), and the largest 1.9 eV. Counting unstable charges too, 27 of 424 states fell by over 0.1 eV. This record's search had one more round than was tested there, and how often that still misses a structure wasn't measured.", "To scale any error here, 0.1 eV is 6.9% of this crystal's gap in HSE06. The tests and other runs of ours that the methods' notes cite mostly used earlier builds of the programs."], "on r²SCAN+rVV10": ["Aligned by the mean electrostatic potential, HSE06's valence-band top lies 0.16 eV below r²SCAN+rVV10's, and its conduction-band bottom 0.19 eV above r²SCAN+rVV10's, whose gap is 1.10 eV with the supercell's settings. Unless it is said below, a deep level stays put while those edges move, so its depth changes by that edge's shift.", "With r²SCAN+rVV10, VASP also relaxed the states that are stable or nearly so in a larger supercell, of 144 atoms whose images lie 15.6 Å apart, and corrected them likewise. That changed their energies by −0.01 eV at +1 and +0.22 eV at −1. In that cell they and the perfect crystal were last relaxed with four k-points in place of one, which by itself changed their energies by up to 0.05 eV. The results include those changes, while the structures are the first cell's. Any other charge takes the change of the nearest one that was repeated. Counting from the valence-band top, the first cell alone gave (+1/−1) at 1.08 eV. Not all of that is settled. A still larger cell might move (+1/−1) by up to as much again, either way.", "At a charge of +1, it has 2 S at 2.34 to 2.37 Å, 1 Se at 2.49 Å and 2 Ge at 2.55 to 2.84 Å. At a charge of −1, it has 1 S at 2.32 Å, 2 Se at 2.39 to 2.66 Å and 1 Ge at 2.48 Å, and one Ge atom has moved 1.9 Å away from it.", "These energies put the crystal 31 meV per atom above its competing phases of other formulas, so it is taken as level with them, which narrows the chemical potentials' range or fixes them. From its element at 0 K, whatever else that would form, it costs 2.18 eV less.", "A charge more negative than 0 would be unusual for this defect, and isn't counted. Whether a charge more negative than +1 is stable isn't known, since that turns on an energy that this method can't give.", "These numbers aren't settled, and are only for information. With the Fermi level at the valence-band top, the formation energy came out at 3.04 eV at a charge of −1. Counted from the valence-band top, the runs put the level (+1/−1) at 1.19 eV.", "The chemical potentials rest on energies at 0 K in r²SCAN+rVV10, by our DFT code, of the elements, the host and any competing phases, each relaxed within its symmetry and searched for lower magnetic states in small cells. Those phases were picked from lists of known and predicted crystals by earlier calculations and learned potentials' estimates, so one may have been missed. Unmeasured cells that seem to be only the host with a little of the guest weren't counted.", "The potentials depend on a compound of which our lists have no measured structure. If it isn't really so stable, the defect would usually cost less."], "on HSE06": ["Our DFT code then relaxed the perfect cell and three of the defect's structures in HSE06, on the same lattice but without dispersion forces. The perfect cell's atoms moved by up to 0.02 Å, which gained 0.02 eV, and the defect's structures were given the same moves beforehand. The valence-band top and the gap of 1.47 eV are HSE06's by our DFT code for the crystal's own cell, whose atoms were relaxed likewise, but on a k-mesh and with its symmetry kept. That widened the gap by 0.01 eV.", "The study in r²SCAN has these doubts. A charge more negative than 0 would be unusual for this defect, and isn't counted. Whether a charge more negative than +1 is stable isn't known, since that turns on an energy that this method can't give. The hybrid started only from what was supplied, and from that study's structures, so a level beside a charge of −1 isn't settled here either.", "At each structure's end our DFT code searched for a lower electronic state, with the net spin free. The atoms were held in that search, so it can miss a state that is lower only once they have moved. For the states that count it found none more than 0.03 eV lower.", "Last, this hybrid relaxed the defect straight from each supplied structure. At −1 that gave the state that counts, whose gain on relaxing is from there.", "With r²SCAN+rVV10, VASP also relaxed the states that are stable or nearly so in a larger supercell, of 144 atoms whose images lie 15.6 Å apart, and corrected them likewise. That changed their energies by −0.01 eV at +1 and +0.22 eV at −1. In that cell they and the perfect crystal were last relaxed with four k-points in place of one, which by itself changed their energies by up to 0.05 eV. HSE06 wasn't run in that cell, and its energies at those charges are given the same changes. A still larger cell might move a level by up to as much again, either way. Any other charge takes the change of the nearest one that was repeated.", "As the Fermi level rises through the gap, the defect's charge seems to go from +1 to −1. (+1/−1) isn't settled, and came out 1.24 eV above the valence-band top and 0.22 eV below the conduction-band bottom. It takes more than one electron at once (negative U), and there the charge 0 lies 0.21 eV higher by a hydrogen-like estimate.", "Counting from the valence-band top, the study from r²SCAN+rVV10's energies, in HSE06's gap of 1.46 eV on r²SCAN's structure, has (+1/−1) at 1.19 eV. Not all of that study's levels are settled.", "At a charge of +1, it has 2 S at 2.33 to 2.36 Å, 1 Se at 2.49 Å and 2 Ge at 2.54 to 2.83 Å. At a charge of −1, it has 1 S at 2.32 Å, 2 Se at 2.39 to 2.66 Å and 1 Ge at 2.49 Å, and one Ge atom has moved 1.9 Å away from it.", "In HSE06 some of the charge is in a band at a charge of 0, so that state is left out.", "The defect's own relaxation in HSE06 gained 0.02 eV at +1 and 0.03 eV at −1."], "on DD-RSH-CAM": ["Our DFT code then relaxed the perfect cell and three of the defect's structures in DD-RSH-CAM, on the same lattice but without dispersion forces. The perfect cell's atoms moved by up to 0.02 Å, which gained 0.01 eV, and the defect's structures were given the same moves beforehand. The valence-band top and the gap of 1.41 eV are DD-RSH-CAM's by our DFT code for the crystal's own cell, whose atoms were relaxed likewise, but on a k-mesh and with its symmetry kept. That hardly changed the gap. DD-RSH-CAM's share of exact exchange falls from 100% at short range to 8% at long range, which is the inverse of the crystal's electronic permittivity, and is half way between at 0.4 Å.", "The study in r²SCAN has these doubts. A charge more negative than 0 would be unusual for this defect, and isn't counted. Whether a charge more negative than +1 is stable isn't known, since that turns on an energy that this method can't give. The hybrid started only from what was supplied, and from that study's structures, so a level beside a charge of −1 isn't settled here either.", "At each structure's end our DFT code searched for a lower electronic state, with the net spin free. The atoms were held in that search, so it can miss a state that is lower only once they have moved. For the states that count it found none more than 0.03 eV lower.", "Last, this hybrid relaxed the defect straight from each supplied structure. At −1 that gave the state that counts, whose gain on relaxing is from there.", "With r²SCAN+rVV10, VASP also relaxed the states that are stable or nearly so in a larger supercell, of 144 atoms whose images lie 15.6 Å apart, and corrected them likewise. That changed their energies by −0.01 eV at +1 and +0.22 eV at −1. In that cell they and the perfect crystal were last relaxed with four k-points in place of one, which by itself changed their energies by up to 0.05 eV. DD-RSH-CAM wasn't run in that cell, and its energies at those charges are given the same changes. A still larger cell might move a level by up to as much again, either way. Any other charge takes the change of the nearest one that was repeated.", "As the Fermi level rises through the gap, the defect's charge seems to go from +1 to −1. (+1/−1) isn't settled, and came out 1.22 eV above the valence-band top and 0.19 eV below the conduction-band bottom. It takes more than one electron at once (negative U), and there the charge 0 lies 0.18 eV higher by a hydrogen-like estimate.", "Counting from the valence-band top, the study from r²SCAN+rVV10's energies, in HSE06's gap of 1.5 eV, has (+1/−1) at 1.19 eV. That puts (+1/−1) 0.26 eV below HSE06's conduction-band bottom. Not all of that study's levels are settled.", "At a charge of +1, it has 2 S at 2.33 to 2.36 Å, 1 Se at 2.49 Å and 2 Ge at 2.55 to 2.83 Å. At a charge of −1, it has 1 S at 2.32 Å, 2 Se at 2.39 to 2.66 Å and 1 Ge at 2.50 Å, and one Ge atom has moved 1.9 Å away from it.", "In DD-RSH-CAM some of the charge is in a band at a charge of 0, so that state is left out.", "The defect's own relaxation in DD-RSH-CAM gained 0.02 eV at +1 and 0.02 eV at −1."]}, "run_times": ["HSE06 single point, with a search for lower states, in our DFT code (64 atoms): 388 s on 8 vCPUs (Intel Xeon).", "HSE06 relaxation, with a search for lower states, in our DFT code, 3 runs (64 to 65 atoms): 283 to 834 s each on 8 vCPUs (Intel Xeon).", "HSE06 band edges of the host in our DFT code (16 atoms): 18 s on 16 vCPUs (AMD EPYC).", "HSE06 relaxation of the host's own cell in our DFT code (16 atoms): 236 s on 8 vCPUs (Intel Xeon).", "HSE06 band edges of the host in our DFT code (16 atoms): 35 s on 8 vCPUs (AMD EPYC).", "DD-RSH-CAM single point, with a search for lower states, in our DFT code (64 atoms): 600 s on 8 vCPUs (Intel Xeon).", "DD-RSH-CAM relaxation, with a search for lower states, in our DFT code, 3 runs (64 to 65 atoms): 503 to 580 s each on 8 vCPUs (AMD EPYC, Intel Xeon).", "DD-RSH-CAM band edges of the host in our DFT code (16 atoms): 32 s on 16 vCPUs (AMD EPYC).", "DD-RSH-CAM relaxation of the host's own cell in our DFT code (16 atoms): 495 s on 8 vCPUs (Intel Xeon).", "DD-RSH-CAM band edges of the host in our DFT code (16 atoms): 177 s on 8 vCPUs (Intel Xeon).", "HSE06 relaxation, with a search for lower states, in our DFT code (65 atoms): 39 s on one H100.", "DD-RSH-CAM relaxation, with a search for lower states, in our DFT code (65 atoms): 24 s on one H100.", "HSE06 single point of a reference in our DFT code (1 atoms): 7 s on 8 vCPUs (AMD EPYC).", "r²SCAN+rVV10 single point, with a search for lower states, in our DFT code, 3 runs (64 to 65 atoms): 63 to 129 s each on 8 vCPUs (AMD EPYC, AMD EPYC 9755, Intel Xeon).", "r²SCAN+rVV10 single point of a reference in our DFT code (1 atoms): 7 s on 8 vCPUs (Intel Xeon)."]}